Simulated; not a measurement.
{"formula": "YMg2Co9", "space_group": "R-3m", "property": "relaxed structure and formation energy", "method": {"name": "r²SCAN", "program": "dft", "known_error": "On magnetic metals in our tests, it missed measured formation enthalpies by 0.08 eV per atom and volumes by 2% on average. Its competing phases and elements may have used any of our builds. Put on one zero, their energies agreed within 0.13 meV per atom in nine of ten, but about one magnetic run in fifty ended in another state."}, "notes": ["A learned potential took the relaxation's first steps, and DFT finished it. No distortion of lower symmetry was looked for, except any that an order of spins or orbitals brings, so the crystal may be unstable against one.", "The hull is built from a list of measured and predicted phases of these elements, in the same method. Most of those were relaxed by a learned potential and then loosely by DFT, which in a few left the potential's cell as it was.", "In our tests the cohesive energies of 22 transition metals missed by 0.4 eV per atom on average, and a compound carries its elements' errors in proportion.", "The states at the Fermi level are averaged over about 0.1 eV.", "A label such as Co1 counts that element's sites, in the structure's order.", "The formation energy is relative to hcp Y (ferromagnetic in r²SCAN, unlike the real metal; the moments lower that metal by about 40 meV per Y atom), hcp Mg and ferromagnetic fcc Co (lower in r²SCAN than its usual form).", "Our list of phases has no other structure of this formula, so none was compared.", "r²SCAN puts the magnetic metals Cr, Fe and Co too low in energy beside many of their compounds, so one that has been made can seem unstable, most of all where that element is among its competing phases. In our tests, the formation energies of CoSb, Co₂P, Zr₂Co, HfCo₂, FeGe, FeSi and Cr₃Si lay about 0.1 to 0.2 eV per atom above measured ones, but those of Pt's alloys with Cr or Fe (CrPt₃, FePt, FePt₃ and Fe₃Pt) lay about as far below.", "r²SCAN can give a metal moments that are too large, or that the real one lacks, and can choose the wrong order."], "caution": "Some of these results are doubtful; see the notes after them.", "values": {"formation_energy_eV_per_atom": -0.033, "energy_above_hull_meV_per_atom": 23, "cohesive_energy_eV_per_atom": 4.21, "band_gap_eV": 0.0, "states_at_fermi_level_per_eV_per_atom": 0.66, "unenhanced_sommerfeld_coefficient_mJ_per_K2_per_mol_of_atoms": 1.56, "density_g_per_cm3": 6.84, "volume_Å3_per_atom": 13.51, "magnetic_order": "ferromagnetic", "kind_of_order_is_decided_in_this_method": true, "net_moment_μB_per_formula_unit": 14.22, "dimensions_of_bonding": 3, "is_polar": false, "nearest_neighbours_Å": {"Co–Co": 2.4, "Mg–Co": 2.8, "Y–Co": 2.83}, "neighbours": {"Y": "18 Co (6 at 2.83 and 12 at 3.14 Å) and 2 Mg at 3.38 Å", "Mg": "12 Co (3 at 2.80, 6 at 2.83 and 3 at 2.88 Å), 3 Mg at 3.01 Å and 1 Y at 3.38 Å", "Co1": "6 Co at 2.40 Å and 6 Mg at 2.88 Å [icosahedron]", "Co2": "9 Co (6 at 2.42 and 3 at 2.83 Å) and 3 Y at 2.83 Å", "Co3": "7 Co at 2.40 to 2.48 Å, 3 Mg (1 at 2.80 and 2 at 2.83 Å) and 2 Y at 3.14 Å [icosahedron]"}, "lowest_mixture_of_other_formulas": [{"formula": "YCo11", "space_group": "I4_1/amd", "share_of_atoms": 0.76, "formation_energy_eV_per_atom": -0.06, "structure_is_from": "our own calculations"}, {"formula": "Mg", "share_of_atoms": 0.167}, {"formula": "Y3Co8", "space_group": "Im-3m", "share_of_atoms": 0.073, "formation_energy_eV_per_atom": -0.14, "structure_is_by_analogy": true}], "energy_above_that_mixture_meV_per_atom": 23}, "structure": {"cell": {"a": 4.909, "c": 23.3}, "sites": [["Y", "3a", 0, 0, 0], ["Mg", "6c", 0, 0, 0.145], ["Co", "3b", 0, 0, 0.5], ["Co", "6c", 0, 0, 0.3338], ["Co", "18h", 0.1651, 0.8349, 0.2491]], "relaxed_in": "r²SCAN", "before_relaxation": {"source": "a calculated one from the Alexandria database", "space_group": "R-3m", "cell": {"a": 4.892, "c": 23.54}, "sites": [["Y", "3a", 0, 0, 0], ["Mg", "6c", 0, 0, 0.1434], ["Co", "3b", 0, 0, 0.5], ["Co", "6c", 0, 0, 0.3362], ["Co", "18h", 0.1629, 0.8371, 0.2487]]}}, "notes_on_the_results": {"notes": ["The relaxed crystal is itself among the listed phases, one from Alexandria.", "In its magnetic order, a distortion strains the crystal by up to 0.7%, which is averaged out in the structure that is given."]}, "run_times": {"relaxation_and_ground_state": ["The learned potential PET-OMat, first guess at the structure, which DFT may not use (12 atoms): 8 s on 4 vCPUs (AMD EPYC).", "r²SCAN single point, 8 runs (12 atoms): from 12 s (64 k-points, spin-polarised) to 38 s (256 k-points, spin-polarised, light settings) on 4 vCPUs (AMD EPYC), summing to 3.3 min.", "r²SCAN single point, 8 runs (spin-polarised): from 14 s (24 atoms, 128 k-points, light settings) to 44 s (12 atoms, 256 k-points, light settings) on 16 vCPUs (AMD EPYC), summing to 3.1 min.", "r²SCAN relaxation, 6 runs (spin-polarised): from 20 s (12 atoms, 256 k-points, 6 steps) to 49 s (12 atoms, 576 k-points, 4 steps) on 16 vCPUs (AMD EPYC), summing to 3.7 min.", "r²SCAN single point (12 atoms, 256 k-points, spin-polarised, light settings): 1.7 min on 4 vCPUs (AMD EPYC).", "r²SCAN single point with band energies, 2 runs (12 atoms, 576 k-points, bands at 196 k-points, spin-polarised): 44 to 48 s each on 16 vCPUs (AMD EPYC).", "Together these used 2.6 vCPU-hours."]}}